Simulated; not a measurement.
{"material": "amorphous SiO₂/largely crystalline HfO₂ with an oxide layer of 50% B and 50% Mo", "family": "dipole layers between amorphous silica and largely crystalline hafnia", "design": {"dopant": "Mo", "codopant": "B", "share": 50}, "added_cations_1e14_per_cm2": {"B": 3.63, "Mo": 3.63}, "method": "Learned potentials made this structure. NEP89 quenched the two films, and PET-MAD relaxed them, and then, with every mass set to 25 u, melted the middle of the stack at 5000 K, held it at 3200 K for 4.5 ps, cooled it to 1400 K in 9 ps and then to 100 K, and relaxed it. r²SCAN at 500 eV (PAW, Γ point, dipole correction) then relaxed it for up to 12 steps, towards 0.12 eV/Å. Atoms tagged 0 stayed where the potentials put them, and those tagged 2 moved as one body. The undoped stacks' and crystalline oxides' values were calculated beforehand in the DFT code, with the same PAW files. A threshold shift is the vacuum step of a blank, which is the same stack with a layer of HfO₂, less this stack's.", "check_against_measurements": "This method missed its check: for six elements, differences between mean shifts were 0.32 V off, where 0.25 was allowed and predicting no change gives 0.44. That supports a large change's direction, and not its size. The other quantities are unchecked. No measured shift was compared for B. No measured shift was compared for Mo.", "limits": "There is no silicon channel, gate metal or fixed charge, and the layer was put at the interface by hand. The potentials have no explicit long-range electrostatics. PET-MAD's energies favour large dipoles more than r²SCAN's do, so it probably exaggerates differences between layers. The slab's free faces can set its gap. The melt's height is fixed by an assumed volume for each oxide, which the added thickness mostly repeats.", "note": "This is one small glass. Its step scatters from glass to glass by 0.6 to 1.2 V, depending on the layer, so only the mean of many is a prediction. A state's shares are as the DFT code divides it among the atoms, and another division would give other shares.", "zero_of_the_shifts": "The blank only adds HfO₂ to HfO₂, which should shift nothing, yet its vacuum step lies 0.26 ± 0.05 V from that of the stack with no layer, for an unknown cause. So the zero of these shifts is unsure by about that much, and those from the blank were mostly more negative than the measured ones. This layer's mean shift is negative from the blank and positive from the stack with no layer, so the calculation doesn't show which way it moves a threshold.", "threshold_shift_of_all_cells_V": {"mean": -0.224, "standard_error": 0.072, "cells": 122, "mean_from_the_stack_with_no_layer": 0.048}, "r2SCAN": {"vacuum_step_hafnia_less_silica_eV": 0.111, "slab_gap_eV": 2.245, "highest_filled_state_shares": {"O": 0.94, "Si": 0.0, "Hf": 0.05, "Mo": 0.0, "B": 0.0}, "lowest_empty_state_shares": {"O": 0.4, "Si": 0.0, "Hf": 0.03, "Mo": 0.55, "B": 0.02}, "threshold_shift_V": -1.661, "largest_force_left_eV_per_angstrom": 0.091, "dopants": {"B": {"effective_coordination_number": 2.98, "oxygen_bond_angstrom": 1.373, "share_of_its_oxygens_on_Si": 0.17, "share_of_its_oxygens_on_Hf": 0.75}, "Mo": {"effective_coordination_number": 3.85, "oxygen_bond_angstrom": 1.779, "share_of_its_oxygens_on_Si": 0.12, "share_of_its_oxygens_on_Hf": 0.53}}, "Si_O_Si_bridges": 45, "oxygens_on_one_Si": 6, "O_O_bonds": 0}, "structure_from_the_learned_potentials": {"cell_angstrom": [10.5, 10.5, 30.0], "elements": "O O Si O O O O O O O Si O O O Si Si O O Si Si O O Si Si O O Si O Si Si O Si Si Si Si Si O Si Si O Si O Si O O O O O Si O O O O O O Si O O O O O O O Si O O Si O O O O O Hf O O Hf O O O O O Hf Hf Hf O Hf O O O O Hf O O O Hf O O Hf Hf O O O O O O O Hf O O O Hf Hf Hf O O O O O O O O Hf O O O Hf Hf Hf O Hf O Hf O O Hf O O O O Hf Hf Hf O O O Mo B B O B O O O O O O O O O B Mo O O O O O O Mo Mo O", "tags": "01011101001011010000100101111100011100000000010100001111011111011111100021121221221111222221221111221121121221112112212122112112122221121122122111111111111111111111111111", "positions_angstrom": [[8.918, 8.432, 8.508], [3.138, 10.434, 12.449], [9.775, 1.052, 7.274], [7.704, 10.098, 10.232], [9.609, 8.657, 11.062], [5.48, 0.422, 11.24], [4.837, 8.443, 8.106], [0.634, 3.737, 16.158], [6.283, 1.078, 8.722], [0.777, 1.049, 6.687], [7.355, 7.094, 13.966], [5.702, 6.305, 5.678], [0.957, 0.07, 11.005], [5.038, 6.726, 10.156], [7.134, 6.383, 6.55], [1.55, 10.309, 12.501], [3.78, 4.45, 5.423], [2.109, 9.531, 5.562], [1.842, 8.138, 6.404], [5.511, 2.351, 8.076], [8.96, 7.657, 13.396], [2.535, 3.349, 7.376], [4.111, 5.93, 6.073], [7.857, 3.824, 10.488], [6.579, 3.515, 7.853], [0.834, 8.897, 12.966], [0.531, 1.276, 10.036], [2.438, 4.284, 10.035], [9.722, 8.892, 12.635], [8.398, 8.662, 9.999], [4.159, 5.885, 7.697], [8.142, 3.76, 7.576], [2.794, 3.078, 8.946], [9.974, 1.091, 13.959], [2.334, 4.719, 11.583], [10.096, 3.417, 12.133], [8.94, 2.442, 6.975], [2.239, 0.499, 6.26], [9.228, 8.556, 6.917], [8.087, 7.658, 6.148], [5.133, 6.892, 8.54], [8.111, 5.044, 6.55], [3.501, 2.99, 6.112], [4.367, 2.756, 9.145], [4.866, 2.257, 6.602], [9.185, 10.351, 13.211], [2.849, 6.98, 5.754], [6.601, 4.813, 10.563], [3.508, 9.333, 8.435], [3.264, 0.193, 7.541], [6.653, 6.576, 8.092], [2.259, 8.384, 7.972], [7.464, 7.444, 10.401], [0.89, 6.336, 14.579], [10.36, 2.387, 10.949], [4.297, 9.841, 11.488], [0.204, 7.961, 6.46], [0.941, 4.318, 12.261], [7.389, 2.272, 10.716], [6.714, 6.441, 12.569], [4.803, 8.559, 12.368], [1.05, 0.905, 13.577], [8.663, 4.085, 9.086], [6.718, 0.856, 10.273], [3.596, 9.564, 10.038], [8.853, 4.317, 11.679], [6.427, 6.366, 10.993], [1.89, 1.837, 9.391], [3.348, 5.451, 12.458], [9.102, 10.183, 6.665], [2.8, 1.732, 5.329], [9.939, 0.973, 8.894], [10.346, 8.085, 24.244], [5.09, 10.45, 21.093], [7.934, 5.668, 14.676], [6.846, 2.838, 24.246], [1.703, 5.262, 21.006], [1.599, 4.131, 24.618], [3.346, 1.362, 22.857], [1.563, 8.043, 20.816], [10.345, 9.337, 22.66], [3.346, 2.836, 24.244], [6.526, 3.806, 20.497], [6.754, 9.473, 20.52], [7.931, 7.973, 15.438], [1.606, 1.226, 19.232], [8.596, 1.692, 24.671], [3.346, 6.613, 22.859], [6.847, 6.612, 22.858], [8.595, 9.381, 24.618], [8.597, 5.5, 23.146], [5.894, 7.125, 17.583], [10.347, 6.615, 22.855], [1.595, 1.69, 24.669], [10.18, 3.822, 20.468], [5.874, 7.772, 14.358], [4.905, 5.236, 21.026], [10.216, 9.019, 20.542], [3.346, 8.086, 24.246], [5.096, 1.69, 24.67], [1.573, 0.018, 20.919], [8.589, 9.234, 17.996], [10.346, 1.364, 22.858], [10.426, 7.35, 18.96], [1.38, 1.324, 17.053], [5.097, 6.94, 24.67], [9.814, 7.296, 15.584], [6.845, 9.336, 22.662], [10.345, 4.087, 22.664], [8.63, 10.334, 20.974], [5.108, 6.45, 19.278], [6.897, 8.683, 17.042], [6.848, 8.085, 24.245], [5.945, 9.82, 18.599], [3.423, 7.707, 19.155], [5.092, 4.131, 24.619], [8.593, 4.132, 24.62], [5.758, 4.182, 16.053], [6.846, 1.363, 22.858], [5.383, 7.976, 20.608], [8.599, 6.94, 24.671], [5.096, 0.25, 23.145], [4.467, 1.825, 16.868], [3.333, 5.218, 18.834], [3.346, 4.086, 22.66], [3.32, 3.758, 20.553], [4.167, 3.781, 17.436], [1.595, 0.251, 23.143], [0.149, 5.074, 18.841], [5.096, 5.501, 23.146], [5.096, 9.38, 24.619], [8.595, 0.251, 23.145], [6.846, 4.085, 22.662], [4.974, 2.662, 20.792], [3.464, 9.21, 20.543], [1.594, 9.381, 24.616], [8.339, 7.847, 20.545], [8.374, 3.054, 20.43], [3.346, 9.335, 22.661], [10.346, 2.836, 24.246], [1.789, 6.557, 19.496], [1.595, 5.501, 23.146], [1.595, 6.94, 24.67], [0.197, 9.988, 18.73], [10.436, 8.869, 16.545], [4.504, 0.094, 17.297], [8.141, 6.485, 20.451], [9.926, 9.369, 17.728], [3.274, 4.892, 15.775], [10.047, 6.183, 18.302], [9.017, 5.589, 21.037], [8.487, 3.278, 16.533], [9.384, 6.191, 17.133], [9.688, 2.613, 13.46], [1.421, 2.697, 20.688], [5.637, 4.202, 18.658], [3.358, 0.056, 18.967], [9.687, 1.124, 15.547], [2.986, 2.728, 18.746], [4.751, 7.991, 13.624], [10.456, 2.346, 16.823], [10.302, 2.408, 18.675], [5.865, 10.102, 16.138], [7.096, 5.897, 19.832], [3.305, 9.784, 16.453], [2.169, 7.093, 16.768], [7.1, 2.876, 14.108], [2.556, 6.424, 15.25], [7.352, 3.977, 15.353], [3.55, 7.644, 14.256]]}, "structure_after_r2SCAN": {"cell_angstrom": [10.5, 10.5, 30.0], "elements": "O O Si O O O O O O O Si O O O Si Si O O Si Si O O Si Si O O Si O Si Si O Si Si Si Si Si O Si Si O Si O Si O O O O O Si O O O O O O Si O O O O O O O Si O O Si O O O O O Hf O O Hf O O O O O Hf Hf Hf O Hf O O O O Hf O O O Hf O O Hf Hf O O O O O O O Hf O O O Hf Hf Hf O O O O O O O O Hf O O O Hf Hf Hf O Hf O Hf O O Hf O O O O Hf Hf Hf O O O Mo B B O B O O O O O O O O O B Mo O O O O O O Mo Mo O", "tags": "01011101001011010000100101111100011100000000010100001111011111011111100021121221221111222221221111221121121221112112212122112112122221121122122111111111111111111111111111", "positions_angstrom": [[8.918, 8.432, 8.508], [3.096, 10.558, 12.42], [9.775, 1.052, 7.274], [7.706, 10.137, 10.24], [9.626, 8.693, 11.02], [5.456, 0.47, 11.227], [4.837, 8.443, 8.106], [0.322, 4.008, 15.972], [6.283, 1.078, 8.722], [0.777, 1.049, 6.687], [7.241, 7.234, 13.942], [5.702, 6.305, 5.678], [0.86, 0.224, 11.101], [5.014, 6.749, 10.145], [7.134, 6.383, 6.55], [1.512, 10.395, 12.562], [3.78, 4.45, 5.423], [2.109, 9.531, 5.562], [1.842, 8.138, 6.404], [5.511, 2.351, 8.076], [8.889, 7.75, 13.332], [2.535, 3.349, 7.376], [4.111, 5.93, 6.073], [7.849, 3.869, 10.493], [6.579, 3.515, 7.853], [0.809, 8.954, 12.946], [0.525, 1.36, 10.025], [2.414, 4.28, 10.007], [9.702, 8.96, 12.594], [8.391, 8.697, 9.993], [4.159, 5.885, 7.697], [8.142, 3.76, 7.576], [2.794, 3.078, 8.946], [9.927, 1.162, 13.948], [2.346, 4.805, 11.531], [10.128, 3.531, 12.057], [8.94, 2.442, 6.975], [2.239, 0.499, 6.26], [9.228, 8.556, 6.917], [8.087, 7.658, 6.148], [5.133, 6.892, 8.54], [8.111, 5.044, 6.55], [3.501, 2.99, 6.112], [4.367, 2.756, 9.145], [4.866, 2.257, 6.602], [9.169, 10.422, 13.159], [2.849, 6.98, 5.754], [6.594, 4.86, 10.551], [3.508, 9.333, 8.435], [3.264, 0.193, 7.541], [6.653, 6.576, 8.092], [2.259, 8.384, 7.972], [7.427, 7.502, 10.385], [0.748, 6.545, 14.528], [10.412, 2.612, 10.783], [4.244, 9.919, 11.478], [0.204, 7.961, 6.46], [0.963, 4.44, 12.25], [7.383, 2.311, 10.718], [6.66, 6.528, 12.547], [4.712, 8.628, 12.343], [1.025, 0.913, 13.713], [8.663, 4.085, 9.086], [6.714, 0.892, 10.282], [3.563, 9.602, 10.027], [8.851, 4.41, 11.654], [6.399, 6.412, 10.983], [1.923, 1.802, 9.365], [3.39, 5.584, 12.312], [9.102, 10.183, 6.665], [2.8, 1.732, 5.329], [9.939, 0.973, 8.894], [10.168, 8.43, 24.085], [4.905, 10.782, 20.918], [7.811, 5.85, 14.702], [6.668, 3.183, 24.087], [1.533, 5.602, 20.849], [1.421, 4.476, 24.459], [3.168, 1.707, 22.698], [1.377, 8.38, 20.636], [10.167, 9.682, 22.501], [3.168, 3.181, 24.085], [6.357, 4.126, 20.357], [6.56, 9.803, 20.362], [7.79, 8.24, 15.3], [1.423, 1.542, 19.092], [8.418, 2.037, 24.512], [3.168, 6.958, 22.7], [6.669, 6.957, 22.699], [8.417, 9.726, 24.459], [8.419, 5.845, 22.987], [5.712, 7.392, 17.415], [10.169, 6.96, 22.696], [1.417, 2.035, 24.51], [10.014, 4.15, 20.345], [5.708, 7.785, 14.328], [4.734, 5.558, 20.864], [10.007, 9.324, 20.391], [3.168, 8.432, 24.086], [4.918, 2.035, 24.511], [1.437, 0.36, 20.76], [8.392, 9.564, 17.814], [10.168, 1.709, 22.699], [10.21, 7.642, 18.847], [1.221, 1.663, 16.907], [4.919, 7.285, 24.511], [9.658, 7.525, 15.514], [6.667, 9.681, 22.503], [10.167, 4.432, 22.505], [8.453, 10.656, 20.806], [4.936, 6.753, 19.133], [6.686, 8.966, 16.889], [6.67, 8.43, 24.086], [5.731, 10.096, 18.4], [3.263, 8.007, 19.02], [4.914, 4.476, 24.46], [8.415, 4.477, 24.461], [5.527, 4.277, 15.817], [6.668, 1.708, 22.7], [5.214, 8.303, 20.443], [8.421, 7.285, 24.512], [4.918, 0.595, 22.986], [4.26, 2.048, 16.713], [3.17, 5.494, 18.685], [3.168, 4.432, 22.501], [3.137, 4.079, 20.428], [4.013, 4.01, 17.333], [1.417, 0.596, 22.984], [0.005, 5.367, 18.693], [4.918, 5.846, 22.987], [4.918, 9.726, 24.46], [8.417, 0.596, 22.986], [6.668, 4.43, 22.503], [4.808, 2.999, 20.663], [3.283, 9.527, 20.39], [1.416, 9.726, 24.457], [8.143, 8.174, 20.391], [8.215, 3.386, 20.31], [3.168, 9.68, 22.502], [10.168, 3.181, 24.087], [1.618, 6.881, 19.326], [1.417, 5.846, 22.987], [1.417, 7.285, 24.512], [0.006, 10.292, 18.574], [10.263, 9.128, 16.413], [4.241, 0.313, 17.095], [7.96, 6.811, 20.297], [9.733, 9.673, 17.576], [3.06, 5.125, 15.714], [9.854, 6.469, 18.204], [8.857, 5.931, 20.87], [8.232, 3.435, 16.505], [9.158, 6.459, 17.051], [9.729, 2.639, 13.314], [1.245, 3.026, 20.542], [5.501, 4.49, 18.48], [3.15, 0.308, 18.762], [9.491, 1.305, 15.486], [2.858, 2.98, 18.644], [4.607, 8.074, 13.604], [10.244, 2.609, 16.715], [10.114, 2.7, 18.556], [5.572, 10.254, 15.91], [6.916, 6.22, 19.686], [3.003, 10.064, 16.243], [1.926, 7.31, 16.801], [7.126, 3.079, 13.961], [2.363, 6.672, 15.272], [7.183, 4.142, 15.266], [3.379, 7.831, 14.223]]}, "run_times": ["melt and quench of 2 cells with the learned potential PET-MAD, 64 runs (170 atoms): 2,168 to 5,358 s each on 4 vCPUs (AMD EPYC, Intel Xeon).", "r²SCAN relaxation, 128 runs (170 atoms): 112 to 1,341 s each on 16 vCPUs (AMD EPYC, Intel Xeon).", "HSE06 single point, 4 runs (170 atoms): 652 to 922 s each on 16 vCPUs (AMD EPYC, Intel Xeon)."]}